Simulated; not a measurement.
{"material": "amorphous SiO₂/largely crystalline HfO₂ with an oxide layer of 75% Sn and 25% Li", "family": "dipole layers between amorphous silica and largely crystalline hafnia", "design": {"dopant": "Sn", "codopant": "Li", "share": 25}, "added_cations_1e14_per_cm2": {"Li": 1.81, "Sn": 5.44}, "method": "Learned potentials made this structure. NEP89 quenched the two films, and PET-MAD relaxed them, and then, with every mass set to 25 u, melted the middle of the stack at 5000 K, held it at 3200 K for 4.5 ps, cooled it to 1400 K in 9 ps and then to 100 K, and relaxed it. r²SCAN at 500 eV (PAW, Γ point, dipole correction) then relaxed it for up to 12 steps, towards 0.12 eV/Å. Atoms tagged 0 stayed where the potentials put them, and those tagged 2 moved as one body. The undoped stacks' and crystalline oxides' values were calculated beforehand in the DFT code, with the same PAW files. A threshold shift is the vacuum step of a blank, which is the same stack with a layer of HfO₂, less this stack's.", "check_against_measurements": "This method missed its check: for six elements, differences between mean shifts were 0.32 V off, where 0.25 was allowed and predicting no change gives 0.44. That supports a large change's direction, and not its size. The other quantities are unchecked. No measured shift was compared for Li. No measured shift was compared for Sn.", "limits": "There is no silicon channel, gate metal or fixed charge, and the layer was put at the interface by hand. The potentials have no explicit long-range electrostatics. PET-MAD's energies favour large dipoles more than r²SCAN's do, so it probably exaggerates differences between layers. The slab's free faces can set its gap. The melt's height is fixed by an assumed volume for each oxide, which the added thickness mostly repeats.", "note": "This is one small glass. Its step scatters from glass to glass by 0.6 to 1.2 V, depending on the layer, so only the mean of many is a prediction. A state's shares are as the DFT code divides it among the atoms, and another division would give other shares.", "zero_of_the_shifts": "The blank only adds HfO₂ to HfO₂, which should shift nothing, yet its vacuum step lies 0.26 ± 0.05 V from that of the stack with no layer, for an unknown cause. So the zero of these shifts is unsure by about that much, and those from the blank were mostly more negative than the measured ones.", "threshold_shift_of_all_cells_V": {"mean": -0.307, "standard_error": 0.076, "cells": 122, "mean_from_the_stack_with_no_layer": -0.059}, "r2SCAN": {"vacuum_step_hafnia_less_silica_eV": -1.668, "slab_gap_eV": 2.951, "highest_filled_state_shares": {"O": 0.96, "Si": 0.01, "Hf": 0.01, "Li": 0.0, "Sn": 0.02}, "lowest_empty_state_shares": {"O": 0.57, "Si": 0.04, "Hf": 0.04, "Li": 0.01, "Sn": 0.34}, "threshold_shift_V": 0.05, "largest_force_left_eV_per_angstrom": 0.545, "dopants": {"Li": {"effective_coordination_number": 2.54, "oxygen_bond_angstrom": 1.974, "share_of_its_oxygens_on_Si": 0.4, "share_of_its_oxygens_on_Hf": 0.8}, "Sn": {"effective_coordination_number": 4.9, "oxygen_bond_angstrom": 2.025, "share_of_its_oxygens_on_Si": 0.48, "share_of_its_oxygens_on_Hf": 0.56}}, "Si_O_Si_bridges": 40, "oxygens_on_one_Si": 16, "O_O_bonds": 0}, "structure_from_the_learned_potentials": {"cell_angstrom": [10.5, 10.5, 29.0], "elements": "O O O O Si O Si O O O O O Si O O Si Si Si O Si Si O O O Si O Si O O Si O O O Si O O O O O Si Si O O Si O O O O O Si Si O O O O O O Si Si O Si O O O Si Si O O Si O O Si O O Hf Hf O O O O O O O O O Hf Hf O Hf O Hf Hf Hf Hf O O Hf O Hf O O O O O O O O Hf Hf O Hf Hf Hf O O O Hf O O O O O O Hf O Hf O O O O O O Hf Hf O O O Hf O O O O Hf Hf O O O Li O Sn O Sn Li Sn O O Sn O O O O O Sn O Sn", "tags": "101100001101111010111001000011101101111100010001011101000000111001010010112112121122211212111222212212111212222211222221211211111212212111122212111111111111111111111", "positions_angstrom": [[4.27, 7.867, 10.609], [8.443, 6.073, 7.926], [7.509, 4.786, 14.834], [4.524, 7.839, 13.346], [9.724, 2.888, 8.407], [2.887, 0.908, 8.111], [4.263, 3.494, 7.079], [10.034, 6.24, 5.916], [0.849, 9.336, 10.156], [2.752, 1.871, 10.601], [4.219, 4.968, 6.412], [0.038, 6.365, 10.272], [3.644, 1.754, 9.293], [5.519, 5.666, 9.802], [0.591, 8.01, 14.927], [7.697, 0.242, 5.937], [2.096, 1.956, 12.071], [8.454, 5.959, 6.292], [5.062, 10.11, 12.02], [1.372, 7.55, 16.262], [6.713, 5.159, 10.744], [3.634, 6.554, 8.274], [2.22, 6.694, 6.11], [1.412, 3.436, 12.152], [1.938, 1.7, 7.025], [7.77, 4.581, 5.702], [6.352, 8.117, 6.196], [4.83, 7.526, 6.052], [7.012, 3.592, 10.442], [5.949, 0.257, 10.776], [8.795, 2.896, 12.321], [3.028, 2.708, 6.323], [8.919, 8.776, 9.086], [9.291, 5.784, 9.343], [8.655, 2.882, 7.219], [9.079, 2.081, 9.71], [8.094, 5.929, 10.415], [6.668, 7.268, 15.395], [3.22, 1.66, 13.243], [8.056, 2.448, 10.959], [7.491, 9.409, 8.58], [9.236, 10.458, 5.493], [0.541, 7.594, 8.01], [1.107, 9.664, 11.731], [6.641, 9.567, 5.464], [3.904, 3.24, 8.671], [10.012, 4.357, 9.042], [6.677, 9.616, 9.938], [6.643, 8.289, 7.779], [4.089, 6.433, 9.831], [7.111, 8.894, 14.971], [2.621, 9.258, 12.102], [7.672, 0.173, 7.571], [0.039, 8.786, 12.564], [0.144, 10.117, 7.778], [0.609, 8.67, 5.609], [5.844, 3.1, 6.908], [0.024, 8.908, 8.858], [0.727, 7.261, 6.41], [7.322, 1.73, 5.384], [0.16, 7.425, 13.453], [7.649, 7.407, 17.861], [3.03, 5.496, 10.592], [1.306, 0.767, 5.853], [0.179, 10.134, 6.148], [4.118, 8.621, 12.061], [0.671, 2.4, 7.826], [7.467, 8.568, 13.416], [3.73, 6.478, 6.676], [7.495, 7.1, 5.65], [5.022, 1.049, 9.72], [7.357, 3.101, 6.291], [6.104, 2.429, 14.2], [0.031, 3.731, 14.797], [7.297, 7.122, 23.188], [0.749, 3.466, 19.514], [10.037, 0.297, 17.836], [8.445, 1.872, 23.615], [2.214, 0.112, 17.767], [8.771, 3.624, 21.802], [10.142, 1.837, 20.036], [2.527, 6.791, 18.769], [3.194, 5.369, 23.613], [0.797, 3.62, 21.61], [0.758, 8.872, 23.568], [0.875, 0.198, 19.432], [8.715, 3.22, 14.284], [8.446, 8.87, 23.616], [6.133, 3.591, 19.417], [6.045, 3.624, 21.603], [3.471, 8.79, 18.346], [3.615, 1.586, 18.152], [0.776, 7.294, 19.508], [7.297, 3.622, 23.189], [3.2, 8.876, 23.612], [6.004, 8.874, 23.557], [4.636, 8.874, 22.082], [7.424, 2.035, 19.43], [9.888, 8.873, 22.093], [3.199, 1.873, 23.611], [8.368, 9.194, 15.926], [3.516, 3.622, 21.794], [10.021, 8.924, 19.843], [4.181, 1.786, 15.998], [1.991, 4.131, 17.947], [3.521, 7.123, 21.802], [1.805, 5.98, 16.193], [4.636, 1.874, 22.082], [7.3, 0.121, 23.189], [0.755, 1.874, 23.57], [9.888, 1.873, 22.094], [2.05, 3.621, 23.192], [6.26, 0.16, 19.49], [4.596, 3.421, 18.013], [8.769, 7.126, 21.797], [6.0, 5.373, 23.56], [2.05, 7.122, 23.193], [6.047, 7.121, 21.601], [0.799, 7.125, 21.608], [7.05, 5.331, 18.961], [3.52, 0.125, 21.795], [4.67, 5.273, 19.874], [4.755, 10.446, 18.107], [2.054, 0.122, 23.194], [8.626, 1.823, 15.617], [6.287, 7.265, 19.446], [7.08, 3.446, 17.233], [2.138, 1.923, 19.529], [10.082, 3.183, 17.832], [0.752, 5.377, 23.561], [5.814, 9.923, 15.08], [8.442, 5.375, 23.612], [4.633, 5.372, 22.084], [3.775, 5.409, 18.006], [6.004, 1.875, 23.556], [2.056, 9.015, 19.761], [0.003, 5.404, 19.882], [7.438, 5.693, 16.836], [7.402, 8.983, 19.666], [8.772, 0.122, 21.803], [0.798, 0.121, 21.613], [6.047, 0.122, 21.603], [8.723, 9.1, 17.935], [9.884, 5.376, 22.088], [4.9, 7.227, 17.96], [6.4, 5.46, 12.302], [4.863, 1.797, 19.92], [0.82, 10.425, 16.442], [2.794, 8.324, 16.424], [4.819, 0.885, 14.159], [0.971, 0.754, 12.103], [7.381, 6.557, 13.568], [4.442, 7.592, 15.145], [8.56, 1.855, 17.613], [0.337, 7.951, 17.517], [4.867, 8.816, 19.991], [1.294, 5.27, 11.399], [5.047, 5.21, 16.29], [1.368, 6.474, 12.925], [9.345, 5.614, 16.772], [7.43, 0.18, 17.807], [9.357, 6.466, 13.464], [5.528, 3.33, 15.9], [7.098, 1.198, 11.389], [0.463, 4.525, 16.516]]}, "structure_after_r2SCAN": {"cell_angstrom": [10.5, 10.5, 29.0], "elements": "O O O O Si O Si O O O O O Si O O Si Si Si O Si Si O O O Si O Si O O Si O O O Si O O O O O Si Si O O Si O O O O O Si Si O O O O O O Si Si O Si O O O Si Si O O Si O O Si O O Hf Hf O O O O O O O O O Hf Hf O Hf O Hf Hf Hf Hf O O Hf O Hf O O O O O O O O Hf Hf O Hf Hf Hf O O O Hf O O O O O O Hf O Hf O O O O O O Hf Hf O O O Hf O O O O Hf Hf O O O Li O Sn O Sn Li Sn O O Sn O O O O O Sn O Sn", "tags": "101100001101111010111001000011101101111100010001011101000000111001010010112112121122211212111222212212111212222211222221211211111212212111122212111111111111111111111", "positions_angstrom": [[4.017, 7.996, 10.442], [8.443, 6.073, 7.926], [6.678, 5.612, 14.822], [4.635, 7.768, 13.031], [9.724, 2.888, 8.407], [2.887, 0.908, 8.111], [4.263, 3.494, 7.079], [10.034, 6.24, 5.916], [0.988, 9.31, 10.063], [2.824, 1.901, 10.629], [4.219, 4.968, 6.412], [-0.09, 6.462, 10.217], [3.657, 1.756, 9.278], [5.374, 5.763, 9.974], [-0.233, 8.367, 14.673], [7.697, 0.242, 5.937], [1.902, 2.039, 11.94], [8.454, 5.959, 6.292], [4.829, 10.141, 11.762], [0.566, 8.394, 16.058], [6.62, 5.134, 10.748], [3.634, 6.554, 8.274], [2.22, 6.694, 6.11], [1.153, 3.484, 11.927], [1.938, 1.7, 7.025], [7.77, 4.581, 5.702], [6.352, 8.117, 6.196], [4.83, 7.526, 6.052], [6.801, 3.58, 10.344], [5.892, 0.262, 10.707], [8.515, 3.132, 12.247], [3.028, 2.708, 6.323], [8.923, 8.795, 9.1], [9.228, 5.76, 9.324], [8.655, 2.882, 7.219], [8.998, 2.137, 9.713], [8.006, 5.842, 10.355], [6.208, 8.056, 15.271], [2.806, 1.832, 13.279], [7.901, 2.501, 10.9], [7.491, 9.409, 8.58], [9.236, 10.458, 5.493], [0.541, 7.594, 8.01], [1.02, 9.666, 11.645], [6.641, 9.567, 5.464], [3.904, 3.24, 8.671], [10.012, 4.357, 9.042], [6.688, 9.61, 9.943], [6.643, 8.289, 7.779], [3.934, 6.482, 9.848], [6.682, 9.614, 14.767], [2.446, 9.143, 12.261], [7.672, 0.173, 7.571], [-0.256, 8.877, 12.231], [0.144, 10.117, 7.778], [0.609, 8.67, 5.609], [5.844, 3.1, 6.908], [0.024, 8.908, 8.858], [0.727, 7.261, 6.41], [7.322, 1.73, 5.384], [-0.442, 7.619, 13.234], [6.931, 8.375, 17.694], [2.842, 5.634, 10.678], [1.306, 0.767, 5.853], [0.179, 10.134, 6.148], [3.986, 8.732, 11.884], [0.671, 2.4, 7.826], [7.112, 9.196, 13.258], [3.73, 6.478, 6.676], [7.495, 7.1, 5.65], [5.07, 1.068, 9.576], [7.357, 3.101, 6.291], [5.497, 3.303, 13.971], [-0.67, 4.531, 14.54], [6.455, 8.154, 22.906], [-0.07, 4.453, 19.252], [9.225, 1.306, 17.602], [7.603, 2.905, 23.334], [1.402, 1.228, 17.508], [7.929, 4.656, 21.521], [9.291, 2.872, 19.753], [1.749, 7.771, 18.569], [2.353, 6.401, 23.332], [-0.044, 4.652, 21.328], [-0.084, 9.904, 23.287], [0.082, 1.228, 19.171], [7.983, 4.123, 13.919], [7.604, 9.903, 23.334], [5.347, 4.653, 19.175], [5.204, 4.657, 21.322], [2.652, 9.846, 18.032], [2.78, 2.735, 17.961], [-0.008, 8.289, 19.238], [6.456, 4.655, 22.908], [2.359, 9.908, 23.33], [5.163, 9.906, 23.275], [3.795, 9.907, 21.801], [6.582, 3.01, 19.162], [9.047, 9.905, 21.812], [2.358, 2.905, 23.33], [7.836, 10.124, 15.734], [2.675, 4.655, 21.513], [9.205, 9.936, 19.577], [3.682, 2.854, 15.882], [1.284, 4.839, 17.632], [2.679, 8.155, 21.521], [1.184, 6.861, 16.185], [3.794, 2.907, 21.801], [6.458, 1.153, 22.907], [-0.086, 2.906, 23.289], [9.046, 2.906, 21.813], [1.208, 4.653, 22.911], [5.408, 1.166, 19.199], [3.834, 4.546, 17.809], [7.928, 8.158, 21.516], [5.158, 6.406, 23.278], [1.208, 8.155, 22.912], [5.205, 8.153, 21.32], [-0.043, 8.158, 21.327], [6.393, 6.334, 18.824], [2.678, 1.157, 21.514], [3.953, 6.402, 19.591], [3.895, 11.517, 17.831], [1.213, 1.154, 22.913], [7.784, 2.897, 15.399], [5.422, 8.234, 19.162], [6.301, 4.501, 17.095], [1.322, 2.921, 19.397], [9.283, 4.16, 17.566], [-0.089, 6.409, 23.279], [5.272, 10.524, 14.789], [7.601, 6.407, 23.331], [3.792, 6.404, 21.803], [2.946, 6.43, 17.628], [5.162, 2.908, 23.274], [1.238, 10.042, 19.445], [-0.783, 6.402, 19.584], [6.964, 6.618, 16.749], [6.532, 10.001, 19.417], [7.931, 1.155, 21.522], [-0.043, 1.154, 21.332], [5.206, 1.154, 21.321], [7.926, 10.104, 17.78], [9.042, 6.408, 21.807], [4.093, 8.238, 17.588], [6.486, 5.426, 12.346], [4.029, 2.839, 19.654], [-0.012, 11.337, 16.234], [1.861, 9.36, 16.161], [4.402, 1.704, 14.365], [0.871, 0.768, 11.906], [6.659, 7.209, 13.354], [4.207, 7.96, 15.03], [7.751, 2.84, 17.392], [-0.465, 8.904, 17.267], [4.016, 9.819, 19.685], [1.075, 5.384, 11.418], [4.031, 6.174, 15.837], [0.757, 6.522, 12.978], [8.825, 6.576, 16.501], [6.606, 1.158, 17.513], [8.644, 6.826, 13.191], [4.951, 4.462, 15.554], [6.999, 1.228, 11.369], [-0.174, 5.332, 16.218]]}, "run_times": ["melt and quench of 2 cells with the learned potential PET-MAD, 64 runs (165 atoms): 2,043 to 7,352 s each on 4 vCPUs (AMD EPYC, Intel Xeon).", "r²SCAN relaxation, 126 runs (165 atoms): 115 to 735 s each on 16 vCPUs (AMD EPYC, Intel Xeon).", "HSE06 single point, 3 runs (165 atoms): 440 to 572 s each on 16 vCPUs (AMD EPYC)."]}